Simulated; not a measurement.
{"material": "amorphous SiO₂/largely crystalline HfO₂ with an oxide layer of 75% Ti and 25% Tc", "family": "dipole layers between amorphous silica and largely crystalline hafnia", "design": {"dopant": "Tc", "codopant": "Ti", "share": 75}, "added_cations_1e14_per_cm2": {"Tc": 1.81, "Ti": 5.44}, "method": "Learned potentials made this structure. NEP89 quenched the two films, and PET-MAD relaxed them, and then, with every mass set to 25 u, melted the middle of the stack at 5000 K, held it at 3200 K for 4.5 ps, cooled it to 1400 K in 9 ps and then to 100 K, and relaxed it. r²SCAN at 500 eV (PAW, Γ point, dipole correction) then relaxed it for up to 12 steps, towards 0.12 eV/Å. Atoms tagged 0 stayed where the potentials put them, and those tagged 2 moved as one body. The undoped stacks' and crystalline oxides' values were calculated beforehand in the DFT code, with the same PAW files. A threshold shift is the vacuum step of a blank, which is the same stack with a layer of HfO₂, less this stack's. In trials with Tc alone, no chain of bonds joined the silica to the hafnia in 8 of 11 cells. The shift of such a cell is that of two separate faces with the oxide between them, and not of a bonded gate stack.", "check_against_measurements": "This method missed its check: for six elements, differences between mean shifts were 0.32 V off, where 0.25 was allowed and predicting no change gives 0.44. That supports a large change's direction, and not its size. The other quantities are unchecked. No measured shift was compared for Tc. Measured with Ti alone, in other stacks: about +0.25 V for 1 nm of its oxide (Maeng et al., Applied Physics Letters 96, 082905, 2010).", "limits": "There is no silicon channel, gate metal or fixed charge, and the layer was put at the interface by hand. The potentials have no explicit long-range electrostatics. PET-MAD's energies favour large dipoles more than r²SCAN's do, so it probably exaggerates differences between layers. The slab's free faces can set its gap. The melt's height is fixed by an assumed volume for each oxide, which the added thickness mostly repeats.", "note": "This is one small glass. Its step scatters from glass to glass by 0.6 to 1.2 V, depending on the layer, so only the mean of many is a prediction. A state's shares are as the DFT code divides it among the atoms, and another division would give other shares.", "zero_of_the_shifts": "The blank only adds HfO₂ to HfO₂, which should shift nothing, yet its vacuum step lies 0.26 ± 0.05 V from that of the stack with no layer, for an unknown cause. So the zero of these shifts is unsure by about that much, and those from the blank were mostly more negative than the measured ones.", "threshold_shift_of_all_cells_V": {"mean": -0.349, "standard_error": 0.079, "cells": 114, "mean_from_the_stack_with_no_layer": -0.101}, "r2SCAN": {"vacuum_step_hafnia_less_silica_eV": -0.545, "slab_gap_eV": 0.933, "highest_filled_state_shares": {"O": 0.95, "Si": 0.0, "Hf": 0.05, "Tc": 0.0, "Ti": 0.0}, "lowest_empty_state_shares": {"O": 0.5, "Si": 0.0, "Hf": 0.01, "Tc": 0.47, "Ti": 0.01}, "threshold_shift_V": -0.731, "largest_force_left_eV_per_angstrom": 0.113, "dopants": {"Tc": {"effective_coordination_number": 3.93, "oxygen_bond_angstrom": 1.715, "share_of_its_oxygens_on_Si": 0.0, "share_of_its_oxygens_on_Hf": 0.38}, "Ti": {"effective_coordination_number": 4.57, "oxygen_bond_angstrom": 1.893, "share_of_its_oxygens_on_Si": 0.33, "share_of_its_oxygens_on_Hf": 0.56}}, "Si_O_Si_bridges": 42, "oxygens_on_one_Si": 12, "O_O_bonds": 0}, "structure_from_the_learned_potentials": {"cell_angstrom": [10.5, 10.5, 30.0], "elements": "O O O O O O Si O Si Si Si O O O O O Si Si Si O O O O O O Si Si Si O O O Si O O O O Si O O O O Si O O O O Si Si O O Si Si O O Si O O O O O Si Si Si Si O O O Si O O O Si O O Hf O O Hf Hf Hf O O O Hf O O O O Hf O O O Hf O O Hf O O O O Hf O Hf O O Hf O O O O O O Hf Hf Hf O Hf Hf O O O Hf Hf O Hf O O O Hf O Hf O O O O O O O O Hf Hf O O Hf O O O O O Tc O Ti O O Ti Ti O O Ti O O O O Ti O Tc O Ti O O O", "tags": "010001100100101110101101100111011110100001101111011100001100000110101010222211121121122122122121222111221222211122111111122211121211212121222211111111111111111111111111111", "positions_angstrom": [[2.609, 7.785, 8.346], [7.452, 5.489, 12.334], [5.663, 5.964, 8.563], [4.306, 8.141, 6.398], [8.296, 1.01, 6.234], [7.152, 8.05, 12.135], [9.257, 0.876, 12.603], [8.242, 5.737, 7.558], [5.286, 4.387, 8.497], [0.387, 6.399, 11.586], [10.488, 8.053, 6.512], [6.395, 3.799, 7.488], [2.275, 0.349, 11.956], [2.153, 3.563, 5.778], [5.328, 3.817, 9.98], [1.291, 9.2, 10.116], [10.364, 3.269, 11.617], [8.825, 5.439, 6.072], [1.263, 7.868, 9.218], [3.838, 4.085, 7.835], [5.365, 9.73, 12.651], [2.949, 2.866, 14.558], [0.274, 1.742, 6.068], [6.132, 3.0, 12.295], [6.722, 9.851, 10.299], [6.728, 1.001, 6.565], [0.624, 3.317, 6.312], [2.374, 7.021, 13.901], [7.712, 6.757, 9.887], [10.055, 2.932, 10.074], [6.477, 1.127, 8.193], [5.762, 0.227, 9.335], [1.428, 7.049, 12.609], [5.048, 1.254, 10.357], [3.629, 2.807, 11.806], [6.797, 8.0, 7.582], [0.25, 2.144, 8.844], [1.538, 8.068, 5.994], [9.853, 0.628, 8.262], [2.889, 5.972, 6.323], [6.051, 10.086, 6.141], [2.48, 4.324, 15.117], [1.456, 1.326, 9.583], [4.785, 4.361, 5.418], [3.502, 8.195, 13.77], [1.015, 2.678, 12.631], [4.425, 9.508, 13.941], [1.215, 0.167, 10.765], [9.567, 6.902, 5.774], [10.494, 4.845, 11.839], [6.783, 9.586, 11.897], [7.926, 6.803, 11.494], [9.976, 4.324, 5.742], [4.895, 9.647, 8.462], [7.15, 6.618, 8.375], [6.222, 2.207, 5.581], [2.932, 5.515, 14.068], [1.072, 6.556, 10.138], [7.487, 4.775, 5.309], [0.604, 3.731, 7.866], [3.409, 4.463, 6.301], [5.507, 8.925, 7.144], [6.265, 3.812, 5.867], [5.087, 2.699, 11.104], [5.251, 9.432, 15.384], [0.049, 7.833, 8.164], [9.076, 2.584, 12.406], [2.859, 7.511, 6.762], [9.49, 7.171, 11.719], [9.984, 9.557, 6.163], [10.21, 0.368, 11.392], [9.77, 0.587, 6.655], [8.785, 3.56, 22.677], [1.792, 8.811, 22.684], [7.035, 10.225, 23.162], [3.535, 1.165, 24.691], [0.21, 4.969, 21.06], [10.022, 2.891, 14.58], [1.781, 3.328, 20.642], [5.287, 2.312, 24.265], [0.863, 4.207, 15.195], [1.463, 6.8, 18.242], [3.54, 8.856, 24.642], [7.418, 2.73, 16.523], [1.464, 7.34, 15.192], [1.788, 6.089, 22.874], [7.038, 6.416, 24.686], [5.256, 2.887, 16.516], [7.037, 4.975, 23.161], [1.788, 3.561, 22.68], [7.002, 4.633, 17.274], [5.29, 3.558, 22.678], [3.536, 10.224, 23.166], [6.869, 4.56, 20.851], [8.787, 8.809, 22.681], [7.206, 5.553, 19.215], [0.038, 6.415, 24.689], [5.285, 0.838, 22.877], [7.037, 1.166, 24.687], [9.342, 4.749, 18.661], [1.355, 8.17, 16.898], [3.306, 7.571, 20.065], [8.786, 2.312, 24.262], [3.538, 3.607, 24.636], [3.226, 4.668, 16.524], [1.789, 7.56, 24.267], [1.787, 0.839, 22.876], [0.036, 1.167, 24.689], [3.539, 6.414, 24.687], [8.73, 6.434, 15.243], [0.084, 9.989, 21.099], [3.384, 2.296, 20.322], [0.037, 10.226, 23.165], [3.537, 4.975, 23.161], [9.011, 8.771, 20.51], [4.583, 6.707, 17.384], [5.109, 3.311, 20.534], [3.317, 5.794, 19.048], [8.687, 6.905, 19.647], [3.483, 4.87, 20.964], [3.807, 0.516, 14.19], [5.288, 7.561, 24.262], [1.787, 2.312, 24.265], [0.036, 8.857, 24.64], [5.159, 8.597, 20.555], [8.051, 2.244, 18.468], [6.568, 0.781, 16.991], [8.787, 0.836, 22.874], [1.828, 8.997, 20.621], [5.285, 8.809, 22.678], [7.004, 0.426, 18.989], [0.243, 2.234, 20.072], [5.288, 6.087, 22.872], [1.634, 4.571, 19.052], [7.034, 8.858, 24.637], [8.741, 9.978, 19.006], [7.037, 3.609, 24.639], [3.58, 9.918, 21.071], [0.034, 3.608, 24.636], [0.037, 4.976, 23.162], [8.788, 7.561, 24.266], [8.788, 6.088, 22.875], [1.602, 10.02, 18.752], [9.922, 2.878, 18.449], [5.96, 6.96, 19.853], [9.819, 8.427, 16.893], [7.002, 9.612, 20.889], [9.904, 0.919, 14.07], [5.441, 9.425, 18.651], [8.41, 7.926, 15.936], [1.292, 10.424, 16.075], [5.264, 1.092, 15.633], [1.346, 2.095, 17.679], [5.719, 4.874, 14.795], [2.736, 1.852, 12.995], [6.815, 4.215, 13.506], [6.973, 7.818, 16.923], [6.094, 1.689, 20.152], [5.134, 4.68, 16.622], [9.506, 2.414, 16.43], [6.518, 1.8, 14.713], [8.207, 3.737, 14.686], [7.842, 0.152, 12.491], [4.955, 8.455, 17.12], [3.759, 1.002, 17.189], [2.13, 0.58, 17.424], [4.947, 4.522, 18.799], [0.06, 5.933, 19.58], [0.36, 7.603, 20.432], [8.146, 9.029, 14.711], [3.195, 8.95, 17.049]]}, "structure_after_r2SCAN": {"cell_angstrom": [10.5, 10.5, 30.0], "elements": "O O O O O O Si O Si Si Si O O O O O Si Si Si O O O O O O Si Si Si O O O Si O O O O Si O O O O Si O O O O Si Si O O Si Si O O Si O O O O O Si Si Si Si O O O Si O O O Si O O Hf O O Hf Hf Hf O O O Hf O O O O Hf O O O Hf O O Hf O O O O Hf O Hf O O Hf O O O O O O Hf Hf Hf O Hf Hf O O O Hf Hf O Hf O O O Hf O Hf O O O O O O O O Hf Hf O O Hf O O O O O Tc O Ti O O Ti Ti O O Ti O O O O Ti O Tc O Ti O O O", "tags": "010001100100101110101101100111011110100001101111011100001100000110101010222211121121122122122121222111221222211122111111122211121211212121222211111111111111111111111111111", "positions_angstrom": [[2.609, 7.785, 8.346], [7.413, 5.483, 12.287], [5.663, 5.964, 8.563], [4.306, 8.141, 6.398], [8.296, 1.01, 6.234], [7.146, 8.057, 12.148], [9.251, 0.873, 12.553], [8.242, 5.737, 7.558], [5.286, 4.387, 8.497], [0.352, 6.383, 11.548], [10.488, 8.053, 6.512], [6.395, 3.799, 7.488], [2.263, 0.356, 11.918], [2.153, 3.563, 5.778], [5.312, 3.811, 9.973], [1.291, 9.197, 10.102], [10.327, 3.27, 11.568], [8.825, 5.439, 6.072], [1.261, 7.861, 9.214], [3.838, 4.085, 7.835], [5.343, 9.731, 12.618], [2.839, 2.842, 14.556], [0.274, 1.742, 6.068], [6.169, 2.955, 12.235], [6.716, 9.85, 10.285], [6.728, 1.001, 6.565], [0.624, 3.317, 6.312], [2.337, 7.004, 13.857], [7.702, 6.771, 9.883], [10.004, 2.919, 10.032], [6.477, 1.127, 8.193], [5.756, 0.226, 9.331], [1.416, 7.007, 12.555], [5.011, 1.244, 10.336], [3.642, 2.821, 11.826], [6.797, 8.0, 7.582], [0.237, 2.143, 8.825], [1.538, 8.068, 5.994], [9.853, 0.628, 8.262], [2.889, 5.972, 6.323], [6.051, 10.086, 6.141], [2.39, 4.316, 15.098], [1.456, 1.338, 9.556], [4.785, 4.361, 5.418], [3.464, 8.173, 13.684], [1.004, 2.689, 12.539], [4.368, 9.496, 13.878], [1.204, 0.171, 10.728], [9.567, 6.902, 5.774], [10.431, 4.842, 11.799], [6.771, 9.587, 11.883], [7.908, 6.808, 11.49], [9.976, 4.324, 5.742], [4.895, 9.647, 8.462], [7.15, 6.618, 8.375], [6.222, 2.207, 5.581], [2.896, 5.503, 14.071], [1.051, 6.536, 10.107], [7.487, 4.775, 5.309], [0.604, 3.731, 7.866], [3.409, 4.463, 6.301], [5.507, 8.925, 7.144], [6.265, 3.812, 5.867], [5.078, 2.683, 11.089], [5.15, 9.399, 15.331], [0.049, 7.833, 8.164], [9.052, 2.574, 12.365], [2.859, 7.511, 6.762], [9.472, 7.178, 11.704], [9.984, 9.557, 6.163], [10.196, 0.368, 11.338], [9.77, 0.587, 6.655], [8.602, 3.449, 22.555], [1.609, 8.7, 22.562], [6.852, 10.114, 23.04], [3.352, 1.054, 24.569], [0.041, 4.871, 20.936], [9.956, 2.894, 14.526], [1.631, 3.239, 20.529], [5.104, 2.201, 24.143], [0.771, 4.237, 15.129], [1.314, 6.705, 18.101], [3.357, 8.745, 24.52], [7.309, 2.723, 16.436], [1.405, 7.349, 15.117], [1.605, 5.978, 22.752], [6.855, 6.304, 24.564], [5.147, 2.867, 16.486], [6.854, 4.864, 23.039], [1.604, 3.45, 22.558], [6.89, 4.627, 17.163], [5.107, 3.447, 22.556], [3.353, 10.113, 23.043], [6.702, 4.5, 20.761], [8.604, 8.698, 22.558], [7.061, 5.49, 19.138], [-0.145, 6.304, 24.566], [5.102, 0.726, 22.754], [6.854, 1.055, 24.565], [9.163, 4.655, 18.567], [1.218, 8.125, 16.842], [3.161, 7.492, 19.879], [8.603, 2.201, 24.14], [3.355, 3.496, 24.514], [3.097, 4.627, 16.53], [1.606, 7.449, 24.144], [1.604, 0.728, 22.754], [-0.147, 1.056, 24.567], [3.356, 6.302, 24.565], [8.5, 6.692, 14.86], [-0.086, 9.885, 20.959], [3.235, 2.231, 20.157], [-0.146, 10.115, 23.043], [3.354, 4.864, 23.038], [8.838, 8.683, 20.394], [4.493, 6.654, 17.231], [4.95, 3.244, 20.424], [3.132, 5.692, 18.906], [8.549, 6.824, 19.52], [3.289, 4.791, 20.815], [3.752, 0.506, 14.128], [5.105, 7.45, 24.14], [1.604, 2.201, 24.142], [-0.147, 8.746, 24.518], [4.995, 8.533, 20.441], [7.927, 2.17, 18.355], [6.457, 0.74, 16.879], [8.604, 0.725, 22.752], [1.653, 8.888, 20.509], [5.102, 8.698, 22.555], [6.864, 0.366, 18.888], [0.105, 2.124, 19.974], [5.105, 5.976, 22.75], [1.438, 4.456, 18.91], [6.851, 8.747, 24.515], [8.563, 9.853, 18.858], [6.854, 3.498, 24.516], [3.39, 9.825, 20.939], [-0.149, 3.497, 24.513], [-0.146, 4.865, 23.04], [8.605, 7.45, 24.143], [8.605, 5.977, 22.752], [1.399, 9.872, 18.569], [9.797, 2.806, 18.37], [5.853, 6.931, 19.748], [9.686, 8.397, 16.758], [6.833, 9.573, 20.774], [9.917, 0.921, 14.009], [5.298, 9.39, 18.541], [8.243, 8.063, 15.791], [1.28, 10.411, 15.883], [5.157, 1.12, 15.584], [1.225, 1.97, 17.606], [5.626, 4.815, 14.724], [2.694, 1.852, 12.963], [6.762, 4.206, 13.457], [6.866, 7.814, 16.823], [5.957, 1.652, 20.033], [5.039, 4.684, 16.567], [9.415, 2.386, 16.345], [6.406, 1.856, 14.643], [8.151, 3.758, 14.631], [7.833, 0.158, 12.452], [4.829, 8.419, 17.026], [3.649, 0.943, 17.132], [2.022, 0.483, 17.306], [4.836, 4.5, 18.689], [-0.104, 5.837, 19.461], [0.195, 7.505, 20.298], [7.933, 9.348, 14.777], [3.063, 8.906, 16.961]]}, "run_times": ["melt and quench of 2 cells with the learned potential PET-MAD, 64 runs (171 atoms): 2,274 to 5,690 s each on 4 vCPUs (AMD EPYC, Intel Xeon).", "r²SCAN relaxation, 128 runs (171 atoms): 137 to 883 s each on 16 vCPUs (AMD EPYC, Intel Xeon).", "HSE06 single point, 3 runs (171 atoms): 1,009 to 1,162 s each on 16 vCPUs (AMD EPYC)."]}